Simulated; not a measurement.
{"formula": "Ca3PdAu2Sn3", "space_group": "P-62m", "property": "plasma frequency and Fermi velocity", "method": {"name": "r²SCAN", "program": "The DFT code and BoltzTraP2 26.3.1", "known_error": "In our tests on 28 metals, its plasma frequencies missed the measured ones by 13% in the median and were mostly too high, most of all in the magnets Fe and FeSn, at 1.7 and 2.6 times the measured."}, "notes": ["BoltzTraP2 interpolated the bands from 228 irreducible k-points. The sums over the Fermi surface are at 300 K, without spin–orbit coupling. The plasma frequency is Drude's, unscreened. All electrons are taken to have one mean free path λ, which isn't calculated. Correlations that make electrons heavier are left out."], "values": {"plasma_frequency_eV": 3.97, "rms_fermi_velocity_1e5_m_per_s": 4.88, "resistivity_times_mean_free_path_1e-16_ohm_m2": 17.4, "lowest_plasma_frequency_eV": 3.92, "highest_plasma_frequency_eV": 4.07, "resistivity_times_mean_free_path_along_best_axis_1e-16_ohm_m2": 16.4, "resistivity_times_mean_free_path_along_worst_axis_1e-16_ohm_m2": 18.0}, "structure": {"cell": {"a": 7.598, "c": 4.171}, "sites": [["Ca", "3f", 0.4073, 0, 0], ["Pd", "1a", 0, 0, 0], ["Au", "2d", "1/3", "2/3", 0.5], ["Sn", "3g", 0.7525, 0, 0.5]], "relaxed_in": "r²SCAN", "starting_structure": "a calculated one, made by putting other elements into a structure from the Materials Project or the Crystallography Open Database and relaxing it with the learned potential PET-OMat"}, "ground_state": {"method": "r²SCAN", "program": "dft", "energy_above_hull_meV_per_atom": 21, "magnetic_order": "none"}, "notes_on_the_results": {"notes": ["The plasma frequency is 3.92 eV in the ab plane and 4.07 along c, with a root mean square of 3.97. On their own k-mesh, these sums have 0.59 states per eV and atom at the Fermi level.", "The resistivity times λ is 18.0 × 10⁻¹⁶ Ω m² in the ab plane and 16.4 along c, with a harmonic mean of 17.4."]}, "run_times": {"this_property": ["r²SCAN single point with band energies (9 atoms, 270 k-points, bands at 42 k-points): 25 s on 4 vCPUs (AMD EPYC).", "r²SCAN single point with band energies, 4 runs (9 atoms, 270 k-points): from 14 s (bands at 108 k-points) to 33 s (bands at 320 k-points) on 16 vCPUs (AMD EPYC), summing to 1.7 min.", "BoltzTraP2, band interpolation and Boltzmann transport, 3 runs (9 atoms): from 8 s (6 bands, 42 irreducible k-points) to 13 s (7 bands, 108 irreducible k-points) on 4 vCPUs (Intel Xeon), summing to 29 s.", "Together these used 31 vCPU-minutes."]}}